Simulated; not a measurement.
{"formula": "HoRh2Ge2", "space_group": "I4/mmm", "property": "surface energy and work function", "of": {"face": "(1 0 1)", "termination": "half a plane of Ho, with Rh at 0.95 Å beneath it as cut"}, "method": {"name": "r²SCAN on a slab", "program": "our DFT code", "known_error": "In our r²SCAN tests, work functions were 0.2 eV too low on average and up to 0.7 (37 faces of 16 crystals), and five elements' mean surface energies within 21% of measurement; compounds' are untested."}, "notes": ["The surface stress is rough: in our test on one face of a metal, it went from 0.8 to 1.9 N/m with the mesh and the thickness.", "The cut leaves half of one plane on each side, and a face that ends in a whole plane can have very different values.", "The cut breaks 17.7 Ho–Ge (3.15 Å), 17.7 Ho–Rh (3.28 Å), 8.8 Rh–Ge (2.44 Å) and 8.8 Rh–Rh (2.90 Å) bonds per nm², for the two new faces together.", "The slab is bare and stoichiometric. A learned potential (PET-OMat) chose its cut and starting positions, from which r²SCAN relaxed it. A reconstruction may have been missed, and no other thickness was tried.", "The remaining notes are on the crystal's structure and ground state.", "Ho is calculated as trivalent, with its 4f electrons held in the core, so their moment and levels are left out. Its PAW file is pslibrary's, regenerated with an added f projector that was set by agreement with VASP."], "structure": {"cell": {"a": 4.097, "c": 10.261}, "sites": [["Ho", "2a", 0, 0, 0], ["Rh", "4d", 0, 0.5, 0.25], ["Ge", "4e", 0, 0, 0.3786]], "relaxed_in": "r²SCAN", "starting_structure": "a calculated one from the Materials Project", "slab": {"atoms": 40, "thickness_A": 15.2, "surface_cell": {"a": 4.1, "b": 11.05, "gamma": 90.0}}}, "values": {"surface_energy_J_per_m2": 1.68, "work_function_eV": 3.68, "tensile_surface_stress_averaged_over_directions_N_per_m": 0.1, "outer_atoms_move_out_from_slab_middle_A": {"Ho": -0.36}}, "ground_state": {"method": "r²SCAN", "program": "our DFT code", "energy_above_hull_meV_per_atom": 0, "magnetic_order_without_4f_moments": "none"}, "notes_on_the_results": {"notes": ["Another cut of this face gives 1.69 J/m², as the mean of its two sides."]}, "run_times": {"this_property": ["The learned potential PET-OMat, first guess at the structure, which DFT may not use (5 atoms): 7 s on 4 vCPUs (Intel Xeon).", "The learned potential PET-OMat, screening and relaxations of candidate slabs, 3 runs (at most 112 atoms): from 28 s (1 face) to 3.5 min (13 faces) on 16 vCPUs, summing to 4.6 min.", "Our DFT code, r²SCAN relaxation in a fixed cell, 2 runs (cell with vacuum, 5 steps): 24 s (15 atoms, 81 k-points) and 4.1 min (30 atoms, 49 k-points) on 4 vCPUs (Intel Xeon).", "Our DFT code, r²SCAN relaxation in a fixed cell, 3 runs (cell with vacuum): from 51 s (20 atoms, 81 k-points, 6 steps) to 93 s (40 atoms, 36 k-points, 6 steps) on 16 vCPUs (AMD EPYC), summing to 3.3 min.", "Our DFT code, r²SCAN single point, 5 runs: from 40 s (15 atoms, 196 k-points, cell with vacuum) to 2.8 min (10 atoms, 1,300 k-points) on 4 vCPUs, summing to 6.6 min.", "Our DFT code, r²SCAN single point, 5 runs: from 27 s (10 atoms, 1,260 k-points) to 2.1 min (30 atoms, 100 k-points, cell with vacuum) on 16 vCPUs (AMD EPYC), summing to 6.5 min.", "Together these used 4.6 vCPU-hours.", "These runs were for 5 cuts of its faces together."]}}